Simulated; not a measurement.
{"formula": "Ba(AsF6)F", "space_group": "P-1", "property": "band gap", "method": {"name": "HSE06, without phonons or spin–orbit coupling, but for the values that name the coupling", "program": "dft"}, "values": {"band_gap_eV": 6.39, "gap_type": "direct", "valence_top_at": "Γ", "conduction_bottom_at": "Γ", "least_direct_gap_eV": 6.39, "band_gap_with_spin_orbit_eV": 6.38}, "structure": {"cell": {"a": 4.75, "b": 7.469, "c": 7.633, "alpha": 106.83, "beta": 102.17, "gamma": 90.23}, "sites": [["Ba", "2i", 0.1691, 0.3368, 0.2783], ["As", "2i", 0.3543, 0.1872, 0.7902], ["F", "2i", 0.0882, 0.0642, 0.846], ["F", "2i", 0.1305, 0.1816, 0.5783], ["F", "2i", 0.212, 0.3956, 0.9007], ["F", "2i", 0.2851, 0.5809, 0.5994], ["F", "2i", 0.3776, 0.6884, 0.2565], ["F", "2i", 0.4258, 0.7995, 0.9905], ["F", "2i", 0.4899, 0.977, 0.6895]], "relaxed_in": "r²SCAN", "starting_structure": "a guess, made by putting other elements into another crystal's structure, and relaxing or resizing it with learned potentials"}, "ground_state": {"method": "r²SCAN", "program": "dft", "energy_above_hull_meV_per_atom": 0, "band_gap_eV": 4.96, "magnetic_order": "none"}, "notes_on_the_results": {"notes": ["The gap with spin–orbit coupling is HSE06's, less the 0.01 eV that the coupling takes from the gap in r²SCAN on this structure."], "on_the_method": {"known_error": "In our tests on 19 halides to which it gave over 6 eV, HSE06 was 2 eV narrower than the measured gap on average."}}, "run_times": {"this_property": ["HSE06 single point with band energies (18 atoms, 24 k-points, bands at 5 k-points): 41 s on 16 vCPUs (AMD EPYC).", "r²SCAN+SOC single point with band energies (18 atoms, 45 k-points, with a search for the band edges over many further k-points): 18 s on 16 vCPUs (AMD EPYC).", "Together these used 16 vCPU-minutes.", "Of these, the runs added for a study of the band edges with spin–orbit coupling (methods run: r²SCAN+SOC) used 4.8 vCPU-minutes.", "A calculation may also rest on runs that weren't added for it."]}}